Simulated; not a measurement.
{"formula": "Na2GaPuBr6", "space_group": "R3", "property": "relaxed structure and formation energy", "method": {"name": "r²SCAN+rVV10", "program": "dft", "known_error": "On compounds of Pa to Cm in our tests, with or without rVV10, it missed over 50 measured formation enthalpies by 0.07 to 0.08 eV per atom and 147 volumes by 2.2% on average."}, "notes": ["A learned potential took the relaxation's first steps, and DFT finished it. No distortion of lower symmetry was looked for, except any that an order of spins or orbitals brings, so the crystal may be unstable against one.", "The values with spin–orbit coupling rest on a further run, with no atom moved and the spins started along c. All the others leave it out. With Pa to Cm we haven't tested the coupling's effect on the formation energy against measurement, and it can differ much between functionals and between programs.", "The hull is built from a list of measured and predicted phases of these elements, in the same method. Most of those were relaxed by a learned potential and then loosely by DFT, which in a few left the potential's cell as it was.", "In our tests the cohesive energies of Th to Cm missed by up to 1 eV per atom.", "The density takes Pu's mass number as 244.", "A label such as Na1 counts that element's sites, in the structure's order.", "Our list of phases has no other structure of this formula, so none was compared.", "A partly filled 5f shell has several states in r²SCAN, and a calculation can end in one that is up to 0.1 eV per atom above the lowest, with another gap and another ranking of the magnetic orders.", "The moments on plutonium are the spins alone, without the orbital moment, which opposes the spin and is usually as large or larger. The real moments on plutonium, and their order, may be quite different, or they may vanish. With five 5f electrons plutonium's real moment is about 1 μB at most, and with six it is zero, so a larger spin here doesn't mean a larger real moment.", "Plutonium has no stable isotope, so this crystal is radioactive.", "With spin–orbit coupling a gap in r²SCAN+rVV10 is usually too narrow, so it needn't be nearer the real one than the gap without.", "r²SCAN+rVV10 can choose the wrong magnetic order, or give one to a crystal that really has none."], "caution": "Some of these results are doubtful; see the notes after them.", "values": {"formation_energy_eV_per_atom": -1.56, "energy_above_hull_meV_per_atom": 70, "cohesive_energy_eV_per_atom": 3.35, "band_gap_eV": 1.09, "gap_is_direct": true, "least_direct_gap_eV": 1.09, "density_g_per_cm3": 4.38, "volume_Å3_per_atom": 31.81, "magnetic_order": "ferromagnetic", "kind_of_order_is_decided_in_this_method": false, "net_moment_μB_per_formula_unit": 5.0, "formation_energy_with_spin_orbit_eV_per_atom": -1.546, "band_gap_with_spin_orbit_eV": 0.93, "dimensions_of_bonding": 3, "is_polar": true, "nearest_neighbours_Å": {"Pu–Br": 2.87, "Na–Br": 2.9, "Ga–Br": 3.01}, "neighbours": {"Na1": "6 Br (3 at 2.90 and 3 at 2.97 Å) [NaBr₆ octahedron, angles 84 to 94°]", "Na2": "6 Br (3 at 2.90 and 3 at 3.03 Å) [NaBr₆ octahedron, angles 79 to 100°]", "Ga": "6 Br (3 at 3.01 and 3 at 3.18 Å) [GaBr₆ octahedron, angles 81 to 103°]", "Pu": "6 Br (3 at 2.87 and 3 at 2.89 Å) [PuBr₆ octahedron, angles 84 to 96°]", "Br1": "1 Pu at 2.89 Å, 2 Na at 2.90 and 3.03 Å and 1 Ga at 3.01 Å", "Br2": "1 Pu at 2.87 Å, 2 Na at 2.90 and 2.97 Å and 1 Ga at 3.18 Å"}, "shortest_distances_of_other_pairs_Å": {"Na–Pu": 3.89, "Na–Ga": 3.9}, "lowest_mixture_of_other_formulas": [{"formula": "PuBr3", "space_group": "C2/m", "share_of_atoms": 0.4, "formation_energy_eV_per_atom": -1.936, "structure_is_from": "the Materials Project"}, {"formula": "NaBr", "space_group": "Fm-3m", "share_of_atoms": 0.3, "formation_energy_eV_per_atom": -1.8, "structure_is_from": "the Materials Project"}, {"formula": "NaGaBr3", "space_group": "P2_1/m", "share_of_atoms": 0.25, "formation_energy_eV_per_atom": -1.26, "structure_is_by_analogy": true}, {"formula": "Ga", "share_of_atoms": 0.05}], "energy_above_that_mixture_meV_per_atom": 70}, "structure": {"cell": {"a": 7.386, "c": 20.201}, "sites": [["Na", "3a", 0, 0, 0], ["Na", "3a", 0, 0, 0.4892], ["Ga", "3a", 0, 0, 0.1932], ["Pu", "3a", 0, 0, 0.6816], ["Br", "9b", 0.0249, 0.7112, 0.5905], ["Br", "9b", 0.0163, 0.3403, 0.7551]], "relaxed_in": "r²SCAN+rVV10", "before_relaxation": {"source": "a calculated one from the Alexandria database", "space_group": "R3", "cell": {"a": 7.516, "c": 20.789}, "sites": [["Na", "3a", 0, 0, 0], ["Na", "3a", 0, 0, 0.4906], ["Ga", "3a", 0, 0, 0.1935], ["Pu", "3a", 0, 0, 0.6838], ["Br", "9b", 0.0133, 0.7098, 0.5947], ["Br", "9b", 0.0217, 0.3352, 0.7577]]}}, "notes_on_the_results": {"notes": ["Through its 6 Br, Na1 shares a face with 1 Ga, edges with 3 Pu, and corners with 6 Na (Na–Br–Na 129 to 140°) and 3 Ga. Through its 6 Br, Na2 shares a face with 1 Pu, edges with 3 Ga, and corners with 6 Na (Na–Br–Na 129 to 140°) and 3 Pu. Through its 6 Br, Ga shares a face with 1 Na, edges with 3 Na, and corners with 3 Na and 6 Pu. Through its 6 Br, Pu shares a face with 1 Na, edges with 3 Na, and corners with 3 Na and 6 Ga.", "The formation energy is relative to bcc Na, α-Ga, distorted δ-Pu (not its usual form, antiferromagnetic in r²SCAN+rVV10, unlike the real metal) and solid Br₂.", "The magnetic order is undecided, since the lowest states are too close to rank with confidence.", "A distortion to a lower symmetry shifts atoms by up to 0.04 Å, which is averaged out in the structure that is given. Before that averaging, Pu has 6 Br at 2.86 to 2.90 Å.", "The band gap is direct, at the zone-boundary point k = (0, 0.5, 1). Both edges of the gap belong to the majority spin. The valence bands are as high at Γ, to within 0.01 eV. r²SCAN puts the filled 5f levels of plutonium too high and the empty ones too low, so the real gap may be much wider than r²SCAN's, as it was by 1.5 to 2 eV in our tests of three dioxides. Here k is in the reciprocal axes of the conventional cell."]}, "run_times": {"relaxation_and_ground_state": ["The learned potential PET-OMat, first guess at the structure, which DFT may not use (10 atoms): 12 s on 4 vCPUs (AMD EPYC).", "r²SCAN+rVV10 single point, 2 runs (10 atoms, spin-polarised): 37 s (4×4×4 k-mesh, light settings) and 1.8 min (3×3×3 k-mesh) on 4 vCPUs (Intel Xeon).", "r²SCAN+rVV10 single point, 6 runs (spin-polarised): from 17 s (20 atoms, 32 k-points, light settings) to 7.0 min (10 atoms, 5×5×5 k-mesh) on 16 vCPUs, summing to 12 min.", "r²SCAN+rVV10 relaxation, 5 runs (spin-polarised): from 85 s (10 atoms, 5×5×5 k-mesh, 2 steps) to 24 min (20 atoms, 18 k-points, 8 steps) on 16 vCPUs, summing to 57 min.", "r²SCAN+rVV10 relaxation (20 atoms, 64 k-points, spin-polarised, 2 steps): 11 min on 32 vCPUs (Intel Xeon).", "r²SCAN+rVV10 relaxation, with its SCF unconverged, 2 runs (20 atoms, spin-polarised): 4.4 min (18 k-points) and 10 min (64 k-points) on 16 vCPUs (Intel Xeon).", "r²SCAN+rVV10 single point with band energies, 3 runs (10 atoms, spin-polarised): from 2.6 min (3×3×3 k-mesh, bands at 18 k-points) to 7.4 min (5×5×5 k-mesh, bands at 157 k-points) on 16 vCPUs, summing to 17 min.", "r²SCAN+rVV10+SOC single point with band energies, 2 runs (10 atoms, 3×3×3 k-mesh): 8.9 min (bands at 18 k-points) and 14 min (with a search for the band edges over many further k-points) on 16 vCPUs (Intel Xeon).", "Together these used 39 vCPU-hours."]}}